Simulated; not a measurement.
{"formula": "Rb2SiSe2S", "space_group": "C2/m", "property": "refractive index and optical absorption", "method": {"name": "r²SCAN+rVV10 by independent particles, moved to HSE06's gap, without excitons, local fields, phonons or spin–orbit coupling", "program": "dft", "known_error": "In our tests on 54 crystals with direct gaps over 1.2 eV, it missed the refractive index measured below the gap by 3% on average, while Abbe numbers were about a quarter too high, and absorption near the edge was often only half the measured."}, "notes": ["The onsets share the error of HSE06's gap. In our tests on 150 semiconductors to which it gave 1 to 4 eV, HSE06 missed the measured gap by 0.3 eV on average, and was up to about 1 eV too narrow in ionic ones.", "Coordinates of k are in the reciprocal axes of the conventional cell.", "The remaining notes are on the crystal's structure and ground state.", "The gap in r²SCAN+rVV10 is typically 20 to 30% too narrow, by our tests."], "values": {"refractive_index_at_long_wavelengths": 1.96, "electronic_permittivity": 3.86, "refractive_index_at_589_nm": 2.03, "refractive_index_at_589_nm_by_polarisation": {"along b": 1.92, "at 60° from c": 2.06, "at 25° from a": 2.1}, "birefringence_at_long_wavelengths": 0.147, "birefringence_at_589_nm": 0.179, "abbe_number": 20, "onset_of_direct_absorption_at_1_per_μm_eV": 4.01, "onset_above_band_gap_eV": 0.54, "onset_of_direct_absorption_at_10_per_μm_eV": 4.35, "direct_absorption_at_589_nm_per_μm": 0, "efficiency_of_an_ideal_solar_cell_0.5_μm_thick_by_direct_absorption_percent": 0.2}, "structure": {"cell": {"a": 13.671, "b": 6.968, "c": 9.832, "beta": 125.86}, "sites": [["Rb", "4i", 0.0814, 0, 0.3564], ["Rb", "4i", 0.2976, 0, 0.1838], ["Si", "4i", 0.3881, 0, 0.825], ["Se", "4i", 0.2069, 0, 0.7744], ["Se", "4i", 0.3926, 0, 0.6033], ["S", "4g", 0, 0.267, 0]], "relaxed_in": "r²SCAN+rVV10", "starting_structure": "a calculated one, made by putting other elements into a structure from the Materials Project or the Crystallography Open Database and relaxing it with the learned potential PET-OMat"}, "ground_state": {"method": "r²SCAN+rVV10", "program": "dft", "energy_above_hull_meV_per_atom": 0, "magnetic_order": "none"}, "notes_on_the_results": {"notes": ["Every transition is moved up by 0.62 eV, which makes the least direct gap 3.48 eV, as in HSE06. That is also its band gap, to within 0.02 eV.", "The transition across r²SCAN+rVV10's least direct gap, at the zone-boundary point k = (1, 0, −0.5), is forbidden or nearly so: its Kane energy 2|p|²/m is under 0.01 eV. The first transition at that point whose mean Kane energy is 1 eV or more lies 0.86 eV higher.", "Direct absorption that is under 1 per μm, but can still matter in a thick piece, begins at the least direct gap of 3.48 eV.", "Some polarisation reaches 1 per μm at 3.87 eV, and at 4.21 eV all of them do, a spread of 0.34 eV. The first polarisation lies at 12° from c and the last at 53° from c, 65° apart.", "Up to 10 eV, the mean ε₂, smoothed by 0.1 eV, has a peak of 7.6 at 8.1 eV."]}, "run_times": {"this_property": ["HSE06 single point with band energies (12 atoms, 30 k-points, bands at 4 k-points): 15 s on 16 vCPUs (AMD EPYC).", "r²SCAN+rVV10 single point with independent-particle optics (12 atoms, 48 k-points, 126 bands, k·p interpolation between the k-points): 51 s on 4 vCPUs (AMD EPYC).", "r²SCAN+rVV10 single point with independent-particle optics (12 atoms, 48 k-points, 1 k-point for the optics, 28 empty bands): 45 s on 4 vCPUs (Intel Xeon).", "Together these used 10 vCPU-minutes."]}}